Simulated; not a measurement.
{"formula": "Sr2Pd2Pt2P3", "space_group": "I-4m2", "property": "optical response and colour of a metal", "method": {"name": "r²SCAN", "program": "dft", "known_error": "In our tests on 21 metals, its reflectance near 633 nm missed the measured one by 4 percentage points in the median, but by 19 to 28 in copper, TiN and AuAl₂, and in an earlier test by 38 in VN."}, "notes": ["The spectrum is that of independent particles, without local fields or spin–orbit coupling. The free electrons' damping isn't calculated, but taken as 0.1 eV. The transitions between bands are smeared by 0.1 eV, and their lifetimes, which would smooth peaks and dips, are left out.", "A reflectance is a flat surface's at normal incidence, and the colour is that of its mirror reflection in daylight. They and ε are means over polarisations. The film is free-standing and has that mean ε, and the sunlight is AM1.5G. The sphere is far smaller than the wavelength, and a value for a range is a mean over photon energy. The dip is the lowest clear local minimum from 390 to 750 nm, and its place is only rough.", "The lowest plasmon is taken as the first energy at which ε₁ rises through zero with an ε₂ under 2, or under 5 if that zero is sharp. The strongest peak of energy loss can lie far higher. Over 8 eV ε₁ often grazes zero, so the plasmon can be many eV wide, and another zero could have counted. Its energy hasn't been tested against measurement."], "values": {"unscreened_plasma_energy_of_free_electrons_eV": 3.25, "least_unscreened_plasma_energy_over_polarisations_eV": 1.86, "polarisation_of_plasmon_and_onset": "across c", "lowest_plasmon_eV": 14.6, "interband_onset_eV": null, "reflectance_percent": {"450 nm": 41, "550 nm": 43, "633 nm": 47, "650 nm": 47}, "permittivity_at_633_nm": {"ε1": 2.5, "ε2": 17}, "dip_in_reflectance": {"wavelength_nm": 480, "reflectance_percent": 38}, "interband_ε2": {"0.5 eV": 26, "0.75 eV": 18, "1 eV": 25, "1.25 eV": 21, "1.5 eV": 15, "2 eV": 16, "3 eV": 9.9, "5 eV": 5.0}, "colour_CIELAB": {"L*": 72, "a*": 3, "b*": 3, "C*": 4}, "sunlight_absorbed_by_an_opaque_piece_percent": 50, "daylight_through_a_10_nm_film_percent": 33, "width_of_hyperbolic_range_eV": 0.0, "absorption_of_a_small_sphere_in_water_um2_per_um3": {"400 to 700 nm": 19, "700 to 1350 nm": 7.5}, "mean_interband_ε2_from_800_to_2500_nm": 20}, "structure": {"cell": {"a": 4.208, "c": 19.232}, "sites": [["Sr", "4e", 0, 0, 0.1289], ["Pd", "4f", 0, 0.5, 0.4994], ["Pt", "4e", 0, 0, 0.3048], ["P", "2c", 0, 0.5, 0.25], ["P", "4e", 0, 0, 0.4277]], "relaxed_in": "r²SCAN", "starting_structure": "a calculated one, made by putting other elements into a structure from the Materials Project or the Crystallography Open Database and relaxing it with the learned potential PET-OMat"}, "ground_state": {"method": "r²SCAN", "program": "dft", "energy_above_hull_meV_per_atom": 0, "magnetic_order": "none"}, "notes_on_the_results": {"notes": ["The free electrons' plasma energy is 3.25 eV (3.8 across c and 1.9 along c). The plasmon is given for light polarised across c, where the crystal conducts best. That polarisation's ε₁ first rises through zero at 1.49 eV, but with an ε₂ of 13 that is too damped to count as a plasmon. The lowest zero that is sharp, or has little loss, is the plasmon at 14.60 eV. By axis, the lowest plasmons are: none under 8 eV (a zero at 1.49 eV is too damped) across c and 7.34 eV (a zero at 0.27 eV is too damped) along c.", "Up to 8 eV, the mean ε₂ of the transitions between bands has local peaks of 25 at 1.0 eV and 8.4 at 4.5 eV. For light polarised across c, the ε₂ of the transitions between bands is already over 1 at 0.3 eV, the lowest energy that is looked at, so no onset is given. A clear window, in which it stays under 1 just above the plasmon, is looked for only where the plasmon lies under 5 eV.", "At 633 nm, by axis, ε is −0.03 + 9.7i across c and 7.5 + 30i along c. Depending on the polarisation, it reflects 42% across c and 57% along c, a contrast of 15 points.", "Between 0.5 and 5 eV, a small sphere of it in water absorbs with its most prominent peak at 3.78 eV, where its cross-section for each volume is 45 μm² per μm³ and ε is −1.0 + 5.9i for the polarisation that absorbs most. By 5 eV that cross-section has risen further, to 57. The sphere's plasmon needs ε₁ near −3.5 and a small ε₂.", "From 0.3 eV, the lowest energy that is looked at, to 1.48 eV, ε₁ is negative for one polarisation and positive for another, and that is the widest of several such stretches. But to count as hyperbolic it has to be larger in size than ε₂ in both, and no such range is 0.05 eV wide. Within that stretch it comes nearest at 0.50 eV, where ε is −43 + 43i across c and 17 + 16i along c."]}, "run_times": {"this_property": ["r²SCAN single point with independent-particle optics (9 atoms, 400 k-points, 80 empty bands, k·p interpolation between the k-points): 31 min on 4 vCPUs (AMD EPYC)."]}}